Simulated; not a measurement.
{"series": "Ions by the loss of NCO from MH(NCO), in the gas", "what_changes": "the central atom, M", "about": "These values are gathered from the members' own records, and the series may have further members that aren't given here. A pair of members is compared in the methods that have both. The methods disagree on it if two put it in opposite orders, each by more than any stated margin, and it's otherwise too close to tell if one is within that margin. Signs are counted likewise. A percentage is null where the mean size is within the margin. Agreement between methods doesn't show that they're right.", "quantities": [{"quantity": "the threshold at 0 K of dissociative attachment, with the electron on what is lost, in eV", "methods_and_checks": ["A threshold is the least energy that an electron has to bring for the parts at rest, with no barrier or resonance calculated, and a negative one means that the step gives out energy. Single points in PySCF, in a triple-zeta basis with diffuse functions (quadruple zeta for CCSD(T)), on ωB97X-D3(BJ) structures, with a shared spin–orbit shift and, unless the value is vertical, zero-point energy. A member may never have been made. Each ion has the lowest form that any start reached. Other isomers weren't searched for, and may lie lower. Thresholds of attachment aren't checked against measurements."], "members": [{"member": "e⁻ + AlH(NCO) → AlH + NCO⁻", "ωB97M-V": 0.16, "PBE0-D3(BJ)": 0.5, "r²SCAN-D4": 0.71, "B2GP-PLYP-D3(BJ)": 0.37, "CCSD(T)": 0.2}, {"member": "e⁻ + SiH(NCO) → SiH + NCO⁻", "ωB97M-V": 1.27, "PBE0-D3(BJ)": 1.25, "r²SCAN-D4": 1.25, "B2GP-PLYP-D3(BJ)": 1.19, "CCSD(T)": 1.12}, {"member": "e⁻ + SeH(NCO) → SeH + NCO⁻", "ωB97M-V": -1.05, "PBE0-D3(BJ)": -0.89, "r²SCAN-D4": -0.94, "B2GP-PLYP-D3(BJ)": -1.05, "CCSD(T)": -1.1}, {"member": "e⁻ + TeH(NCO) → TeH + NCO⁻", "ωB97M-V": -1.13, "PBE0-D3(BJ)": -0.99, "r²SCAN-D4": -1.04, "B2GP-PLYP-D3(BJ)": -1.1, "CCSD(T)": -1.15}], "agreement": {"margin": 0.05, "all methods": {"on_each_member's_sign": {"agree": 4, "disagree": 0}, "on_each_pair's_order": {"agree": 5, "disagree": 0, "too_close_to_tell": 1}}, "PBE0-D3(BJ) against ωB97M-V": {"on_each_member's_sign": {"agree": 4, "disagree": 0}, "on_each_pair's_order": {"agree": 6, "disagree": 0}, "mean_difference": 0.155, "mean_absolute_difference_as_percent_of_the_mean_size": 18.3, "mean_absolute_difference_in_changes_between_members_as_percent_of_their_mean_size": 13.1}, "r²SCAN-D4 against ωB97M-V": {"on_each_member's_sign": {"agree": 4, "disagree": 0}, "on_each_pair's_order": {"agree": 6, "disagree": 0}, "mean_difference": 0.182, "mean_absolute_difference_as_percent_of_the_mean_size": 21.3, "mean_absolute_difference_in_changes_between_members_as_percent_of_their_mean_size": 20.6}, "B2GP-PLYP-D3(BJ) against ωB97M-V": {"on_each_member's_sign": {"agree": 4, "disagree": 0}, "on_each_pair's_order": {"agree": 5, "disagree": 0, "too_close_to_tell": 1}, "mean_difference": 0.04, "mean_absolute_difference_as_percent_of_the_mean_size": 8.9, "mean_absolute_difference_in_changes_between_members_as_percent_of_their_mean_size": 10.7}, "CCSD(T) against ωB97M-V": {"on_each_member's_sign": {"agree": 4, "disagree": 0}, "on_each_pair's_order": {"agree": 5, "disagree": 0, "too_close_to_tell": 1}, "mean_difference": -0.045, "mean_absolute_difference_as_percent_of_the_mean_size": 7.2, "mean_absolute_difference_in_changes_between_members_as_percent_of_their_mean_size": 7.1}}}, {"quantity": "the threshold at 0 K of dissociative ionisation, in eV", "methods_and_checks": ["A threshold is the least energy that an electron has to bring for the parts at rest, with no barrier or resonance calculated, and a negative one means that the step gives out energy. Single points in PySCF, in a triple-zeta basis with diffuse functions (quadruple zeta for CCSD(T)), on ωB97X-D3(BJ) structures, with a shared spin–orbit shift and, unless the value is vertical, zero-point energy. A member may never have been made. Each ion has the lowest form that any start reached. Other isomers weren't searched for, and may lie lower. The check that follows covers only the members that are marked as within it. On 16 measured thresholds of dissociative ionisation (of halomethanes, three hydrides and three carbonyls), ωB97M-V is off by a mean of 0.25 eV (2.1%), which passes the limit of 3% that was set beforehand, as do its trends."], "members": [{"member": "e⁻ + AlH(NCO) → AlH⁺ + NCO + 2 e⁻", "ωB97M-V": 11.84, "PBE0-D3(BJ)": 12.04, "r²SCAN-D4": 12.07, "B2GP-PLYP-D3(BJ)": 12.07, "CCSD(T)": 12.07}, {"member": "e⁻ + SiH(NCO) → SiH⁺ + NCO + 2 e⁻", "ωB97M-V": 12.48, "PBE0-D3(BJ)": 12.74, "r²SCAN-D4": 12.81, "B2GP-PLYP-D3(BJ)": 12.65, "CCSD(T)": 12.61}, {"member": "e⁻ + SeH(NCO) → SeH⁺ + NCO + 2 e⁻", "ωB97M-V": 12.21, "PBE0-D3(BJ)": 12.3, "r²SCAN-D4": 12.22, "B2GP-PLYP-D3(BJ)": 12.26, "CCSD(T)": 12.23}, {"member": "e⁻ + TeH(NCO) → TeH⁺ + NCO + 2 e⁻", "ωB97M-V": 11.42, "PBE0-D3(BJ)": 11.48, "r²SCAN-D4": 11.37, "B2GP-PLYP-D3(BJ)": 11.48, "CCSD(T)": 11.42}], "agreement": {"margin": 0.05, "all methods": {"on_each_member's_sign": {"agree": 4, "disagree": 0}, "on_each_pair's_order": {"agree": 6, "disagree": 0}}, "PBE0-D3(BJ) against ωB97M-V": {"on_each_member's_sign": {"agree": 4, "disagree": 0}, "on_each_pair's_order": {"agree": 6, "disagree": 0}, "mean_difference": 0.152, "mean_absolute_difference_as_percent_of_the_mean_size": 1.3, "mean_absolute_difference_in_changes_between_members_as_percent_of_their_mean_size": 20.0}, "r²SCAN-D4 against ωB97M-V": {"on_each_member's_sign": {"agree": 4, "disagree": 0}, "on_each_pair's_order": {"agree": 6, "disagree": 0}, "mean_difference": 0.13, "mean_absolute_difference_as_percent_of_the_mean_size": 1.3, "mean_absolute_difference_in_changes_between_members_as_percent_of_their_mean_size": 38.3}, "B2GP-PLYP-D3(BJ) against ωB97M-V": {"on_each_member's_sign": {"agree": 4, "disagree": 0}, "on_each_pair's_order": {"agree": 6, "disagree": 0}, "mean_difference": 0.127, "mean_absolute_difference_as_percent_of_the_mean_size": 1.1, "mean_absolute_difference_in_changes_between_members_as_percent_of_their_mean_size": 18.3}, "CCSD(T) against ωB97M-V": {"on_each_member's_sign": {"agree": 4, "disagree": 0}, "on_each_pair's_order": {"agree": 6, "disagree": 0}, "mean_difference": 0.095, "mean_absolute_difference_as_percent_of_the_mean_size": 0.8, "mean_absolute_difference_in_changes_between_members_as_percent_of_their_mean_size": 22.5}}}, {"quantity": "the threshold at 0 K of dissociative attachment, with the electron on what remains, in eV", "methods_and_checks": ["A threshold is the least energy that an electron has to bring for the parts at rest, with no barrier or resonance calculated, and a negative one means that the step gives out energy. Single points in PySCF, in a triple-zeta basis with diffuse functions (quadruple zeta for CCSD(T)), on ωB97X-D3(BJ) structures, with a shared spin–orbit shift and, unless the value is vertical, zero-point energy. A member may never have been made. Each ion has the lowest form that any start reached. Other isomers weren't searched for, and may lie lower. Thresholds of attachment aren't checked against measurements."], "members": [{"member": "e⁻ + AlH(NCO) → AlH⁻ + NCO", "ωB97M-V": 3.59, "PBE0-D3(BJ)": 3.59, "r²SCAN-D4": 3.63, "B2GP-PLYP-D3(BJ)": 3.85, "CCSD(T)": 3.58}, {"member": "e⁻ + SiH(NCO) → SiH⁻ + NCO", "ωB97M-V": 3.62, "PBE0-D3(BJ)": 3.31, "r²SCAN-D4": 3.14, "B2GP-PLYP-D3(BJ)": 3.64, "CCSD(T)": 3.45}, {"member": "e⁻ + SeH(NCO) → SeH⁻ + NCO", "ωB97M-V": 0.36, "PBE0-D3(BJ)": 0.43, "r²SCAN-D4": 0.29, "B2GP-PLYP-D3(BJ)": 0.48, "CCSD(T)": 0.35}, {"member": "e⁻ + TeH(NCO) → TeH⁻ + NCO", "ωB97M-V": 0.39, "PBE0-D3(BJ)": 0.44, "r²SCAN-D4": 0.32, "B2GP-PLYP-D3(BJ)": 0.56, "CCSD(T)": 0.42}], "agreement": {"margin": 0.05, "all methods": {"on_each_member's_sign": {"agree": 4, "disagree": 0}, "on_each_pair's_order": {"agree": 4, "disagree": 0, "too_close_to_tell": 2}}, "PBE0-D3(BJ) against ωB97M-V": {"on_each_member's_sign": {"agree": 4, "disagree": 0}, "on_each_pair's_order": {"agree": 4, "disagree": 0, "too_close_to_tell": 2}, "mean_difference": -0.0475, "mean_absolute_difference_as_percent_of_the_mean_size": 5.4, "mean_absolute_difference_in_changes_between_members_as_percent_of_their_mean_size": 9.2}, "r²SCAN-D4 against ωB97M-V": {"on_each_member's_sign": {"agree": 4, "disagree": 0}, "on_each_pair's_order": {"agree": 4, "disagree": 0, "too_close_to_tell": 2}, "mean_difference": -0.145, "mean_absolute_difference_as_percent_of_the_mean_size": 8.3, "mean_absolute_difference_in_changes_between_members_as_percent_of_their_mean_size": 12.0}, "B2GP-PLYP-D3(BJ) against ωB97M-V": {"on_each_member's_sign": {"agree": 4, "disagree": 0}, "on_each_pair's_order": {"agree": 4, "disagree": 0, "too_close_to_tell": 2}, "mean_difference": 0.143, "mean_absolute_difference_as_percent_of_the_mean_size": 7.2, "mean_absolute_difference_in_changes_between_members_as_percent_of_their_mean_size": 5.9}, "CCSD(T) against ωB97M-V": {"on_each_member's_sign": {"agree": 4, "disagree": 0}, "on_each_pair's_order": {"agree": 4, "disagree": 0, "too_close_to_tell": 2}, "mean_difference": -0.04, "mean_absolute_difference_as_percent_of_the_mean_size": 2.8, "mean_absolute_difference_in_changes_between_members_as_percent_of_their_mean_size": 4.6}}}]}